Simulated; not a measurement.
{"fragment": "CH", "formula": "CH", "covered_by": "N*, 3 in the cell, or 2.0 a nm²", "face": "NbSi₂(10-12)", "about": "Part of a network of reactions for the thermal atomic layer deposition of NbSi2 on itself. The slab was cut from the crystal at rev-vdW-DF2's lattice (a = 4.810, c = 6.607 Å), and is 7.6 Å thick, with its lowest 52% of atoms held and Si outermost. In rev-vdW-DF2 it had the lowest surface energy, by only 1 to 3%, of 24 endings of 6 low-index faces that aren't polar, each in its smallest cell, at chemical potentials midway between those of the film's equilibria with its two neighbouring solids. In rev-vdW-DF2's tests of this slab with Cl, CO and an adatom, a finer k-mesh than the energies' moved an energy of adsorption by up to 0.006 eV (0.5%), a wider cell (where the site was the same) by 0.01 eV (1.0%), and more held layers by 0.03 eV (2.5%), where the percentages are of those energies' mean size.", "method": "Plane-wave PAW DFT in our DFT code. rev-vdW-DF2 made the structures and vibrations, from starts that learned potentials proposed, and r²SCAN+rVV10, optB88-vdW and RPBE are single points on those structures. optB88-vdW is close kin to rev-vdW-DF2, so their agreement shows little. RPBE has no dispersion, so it binds large fragments too weakly, to the slab and to each other. A star marks what is adsorbed. Energies are electronic, with no zero-point energy unless they say so. PET-MAD ran with D3 dispersion. The slab is Nb27Si60, with its lowest 45 atoms held, in a cell of 1.53 nm² by 22.5 Å, with a dipole correction. Its k-mesh is 2×2 shifted for structures and 3×3 shifted for energies, which are extrapolated from a Gaussian smearing of 0.2 eV. Each energy had a search for lower electronic states. rev-vdW-DF2's also tested for a magnet, and the other methods have spin only where it found one. In a bond or a structure the slab's atoms are marked (s) and the layer's (l), and z is from the slab's highest atom under the layer alone. Atoms count as bonded within 1.22 times the sum of their covalent radii plus 0.1 Å, and hollows of different stacking aren't told apart. Wavenumbers are with the slab held still, so by the reduced mass the stretch of a bond to one of its atoms is too low, by up to about half where that atom is much the lighter. The layer is held still too, so the stretch of a heavy atom's bond to one of its light atoms can be several times too low. The layer's copies are spectators, and whatever the equation names is added to them. Every structure has that same count, which stay whole on the slab but are arranged anew, and its energy is taken against the layer alone, as its own search arranged it, which needn't be the lowest way. What is added can squeeze the spectators into the rest of a small cell, which can cost more than on a wide face at this coverage. Only a metal atom that is added, bare or in a complex, may bond to spectators, and not if one of its ligands is their like. Any other bond to one counts as another species, and so as another step. Whether such a layer would form, or last at a process's temperature, isn't tested here.", "the_layer_alone_in_rev-vdW-DF2": {"copies_by_their_bonds": {"N to 2 Nb and 1 Si": 2, "N to 1 Nb and 2 Si": 1}, "it_rebuilds_the_face": "It moves atoms of the slab by up to about 1.1 Å."}, "known_errors": ["Against 9 binding energies of H, O and small molecules on Ru, Rh and Ir, derived from measurements, the mean absolute error was 0.33 eV (29% of the mean size) in rev-vdW-DF2, 0.49 (43%) in r²SCAN+rVV10, 0.33 (29%) in optB88-vdW and 0.29 (25%) in RPBE. In rev-vdW-DF2, all of them were too strong. RPBE's error is mostly that of NH₃ and two alkanes, which it binds too weakly or not at all. In rev-vdW-DF2, 7 differences between them of over 0.2 eV (0.61 on average) were 25% off, and 100% had the right sign. So rev-vdW-DF2 missed our pass mark (0.2 eV and 25%, with differences under 50% off and 85% right in sign). Trends between faces are barely tested. No measured case had a halogen, a precursor or a large ligand, or was on Mo or a compound.", "That check is of clean faces. Among spectators only two values were checked, water's binding among O on Ru and CO's barrier to burning among O on Rh (with 0.44 of a layer, against the measured 0.5), and the mean absolute error was 0.18 eV (20% of the mean size) in rev-vdW-DF2, 0.33 (37%) in r²SCAN+rVV10, 0.18 (21%) in optB88-vdW and 0.27 (30%) in RPBE. These are too few for a pass.", "A lower arrangement may exist. A fragment that is no step's reactant has seldom had such a start.", "Of 161 random states and tops on covered faces, a search twice as long from another seed found one lower by over 0.1 eV for 29 (18%), by 1.12 eV at most, and only a higher one for 25. It found one for 1 of the 2 that had none.", "In 14 random cases with no spin in the narrower cells, VASP's r²SCAN+rVV10 gave the saddles' heights over their two ends within 0.008 eV of this program's on average (1.0% of their mean size), and 0.04 eV at worst."], "search": "The learned potential PET-MAD relaxed 118 starts, and then 64 changes to the lowest. Some were set aside, as it bonded to a spectator (2 starts). Another learned potential relaxed the lowest again. DFT relaxed 5 of the proposed structures.", "reaction": "CH4(g) → CH* + 1.5 H2(g)", "its_energy_eV": {"covered": {"rev-vdW-DF2": 0.75, "r²SCAN+rVV10": 0.77, "optB88-vdW": 0.72, "RPBE": 1.17, "range": "0.45 eV, 53% of their mean size (0.05 eV without RPBE)", "signs": "agree"}, "clean": {"rev-vdW-DF2": 0.73, "r²SCAN+rVV10": 0.79, "optB88-vdW": 0.71, "RPBE": 1.12}}, "rise_from_the_clean_face_eV": {"rev-vdW-DF2": 0.01, "r²SCAN+rVV10": -0.02, "optB88-vdW": 0.0, "RPBE": 0.05, "range": "0.07 eV, of values near zero (0.03 eV without RPBE)", "signs": "too near zero to tell"}, "in_rev-vdW-DF2": {"bonded": "C to 1 Nb and 2 Si", "bonded_on_the_clean_face": "C to 1 Nb and 2 Si", "bonds_to_the_slab_Å": {"C1–Si(s)": [1.82, 1.87], "C1–Nb(s)": [2.33]}, "own_bonds_Å": {"C1–H2": 1.1}, "bader_charge_e": -1.69, "bader_charges_e": {"C1": -1.76, "H2": 0.07}, "work_function_eV": {"the_layer_alone": 4.89, "with_it": 4.83}, "wavenumbers_cm-1": "339 561 644 662 892 3028", "to_the_nearest_spectators_Å": ["C1–N(l) 2.94", "C1–N(l) 4.89", "C1–N(l) 5.56"], "structure_Å": "C1 0.00 0.00 -0.05; H2 0.46 -0.39 0.87; Nb(s) -0.05 -1.41 -1.91; Si(s) 0.80 1.37 -0.96; Si(s) -1.85 -0.08 -0.25; N(l) 1.17 -2.66 -0.51; N(l) 3.28 3.63 -0.17; N(l) 4.25 -3.58 -0.09"}, "notes_on_the_results": {"doubts": ["CH*, with the layer, moves an atom of the slab by about 1.12 Å, so it doesn't simply lie on the face as that was cut."]}, "run_times": ["a search for a fragment's layers with the learned potential PET-MAD (111 atoms): 4,624 s on 16 vCPUs (AMD EPYC).", "anneals by molecular dynamics, and relaxations with a learned potential, and not DFT (90 atoms): 107 s on one shared H100.", "relaxations with a learned potential, and not DFT, 2 runs (90 to 92 atoms): 1 to 2 s each on one shared H100.", "rev-vdW-DF2 relaxation of a slab in our DFT code, 9 runs (90 to 92 atoms): 63 to 176 s each on 16 vCPUs (AMD EPYC, Intel Xeon).", "rev-vdW-DF2 single point on a slab in our DFT code, with a search for lower electronic states, 3 runs (90 to 92 atoms): 47 to 575 s each on 16 vCPUs (AMD EPYC, Intel Xeon).", "a search for a fragment's poses with the learned potential PET-MAD (89 atoms): 212 s on 16 vCPUs (Intel Xeon).", "a search for a fragment's poses among spectators with the learned potential PET-MAD (92 atoms): 630 s on 16 vCPUs (Intel Xeon).", "r²SCAN+rVV10 single point on a slab in our DFT code, with a search for lower electronic states, 2 runs (90 to 92 atoms): 105 to 171 s each on 16 vCPUs (AMD EPYC).", "optB88-vdW single point on a slab in our DFT code, with a search for lower electronic states, 2 runs (90 to 92 atoms): 59 to 70 s each on 16 vCPUs (AMD EPYC).", "RPBE single point on a slab in our DFT code, with a search for lower electronic states, 2 runs (90 to 92 atoms): 39 to 43 s each on 16 vCPUs (AMD EPYC).", "rev-vdW-DF2 force constants of an adsorbate by finite differences in our DFT code (92 atoms): 478 s on 16 vCPUs (Intel Xeon)."]}